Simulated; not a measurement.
{"formula": "K3NbO(AsO4)2", "space_group": "Pnma", "property": "spin–orbit splittings at the band edges", "method": {"name": "r²SCAN with spin–orbit coupling", "program": "dft", "known_error": "In our tests on 11 semiconductors with no atom heavier than tellurium, r²SCAN's split-off energies were typically 5% under the measured ones (in Carrier and Wei, arXiv:cond-mat/0403409), while its gaps are usually too narrow, and its spin splittings have had only one test against measurement (Sakano et al., arXiv:1205.3005)."}, "notes": ["The bands, and so the gap, were made self-consistent with spin–orbit coupling, with no atom moved.", "The crystal has an inversion, which with time reversal keeps every level twofold, so no band's spins are split.", "The remaining notes are on the crystal's structure and ground state.", "In a wide-gap oxide of Ti, V, Nb, Ta, Mo or W, the gap in r²SCAN is typically 0 to 15% below the measured edge of absorption, by our tests."], "structure": {"cell": {"a": 22.443, "b": 5.442, "c": 7.888}, "sites": [["K", "4c", 0.0325, 0.25, 0.1189], ["K", "4c", 0.2034, 0.25, 0.5216], ["K", "4c", 0.4018, 0.25, 0.8454], ["Nb", "4c", 0.355, 0.25, 0.3137], ["As", "4c", 0.0608, 0.25, 0.6383], ["As", "4c", 0.2085, 0.25, 0.0467], ["O", "4c", 0.011, 0.25, 0.7923], ["O", "4c", 0.039, 0.25, 0.4394], ["O", "4c", 0.1587, 0.25, 0.2015], ["O", "4c", 0.281, 0.25, 0.1008], ["O", "4c", 0.4079, 0.25, 0.4745], ["O", "8d", 0.1101, 0.005, 0.6612], ["O", "8d", 0.2007, 0.0043, 0.9127]], "relaxed_in": "r²SCAN", "starting_structure": "a measured one from the Crystallography Open Database"}, "values": {"r²SCAN_gap_without_the_coupling_eV": 3.83, "r²SCAN_gap_with_the_coupling_eV": 3.82, "valence_top_at": "Γ", "conduction_bottom_at": "Γ", "valence_spin_splitting_meV": 0, "valence_spin_splitting_coefficient_α_eV_Å": 0, "conduction_spin_splitting_meV": 0, "conduction_spin_splitting_coefficient_α_eV_Å": 0}, "ground_state": {"method": "r²SCAN", "program": "dft", "energy_above_hull_meV_per_atom": 0, "magnetic_order": "none"}, "notes_on_the_results": {"notes": ["Without the coupling, neither edge is a threefold level that lies clear of the other bands, so no split-off energy is given."]}, "run_times": {"this_property": ["r²SCAN+SOC single point with band energies (60 atoms, 15 k-points, with a search for the band edges over many further k-points): 55 s on 16 vCPUs (AMD EPYC)."]}}